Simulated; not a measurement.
{"formula": "Na2YPuO4", "space_group": "P2/m", "property": "electric field gradients and quadrupole couplings", "method": {"name": "r²SCAN+U (U = 1 eV on Pu)", "program": "dft", "known_error": "In our tests on 74 crystals, none a known magnet or with a U, 83 quadrupole couplings lay typically 10% from the measured ones, but small ones can be far off, and in four salts with nearly degenerate d orbitals Fe's Mössbauer splittings were mostly 1.6 to 3 times too large."}, "notes": ["The gradients are for atoms at rest. Vzz is the tensor's principal value of largest size. A coupling is the size of eQVzz/h, for the isotope's tabulated quadrupole moment Q (Stone, IAEA, INDC(NDS)-0833, 2021). A site's number counts its element's sites in the structure's order.", "Spin–orbit coupling is left out, which can move the gradients at and beside Pu. In our tests it moved some heavy elements' by next to nothing, and Bi's in Bi₂Se₃ by over half.", "The gradients are those of the magnetic state, whose order, uneven filling of the orbitals or slight distortion can give a site a gradient or an asymmetry that the structure's symmetry forbids. Where it makes a site's atoms differ, the largest is given. An NQR line leaves out the hyperfine field of that order, which would split it.", "The remaining notes are on the crystal's structure and ground state.", "With spin–orbit coupling a gap in r²SCAN+U is usually too narrow, so it needn't be nearer the real one than the gap without.", "r²SCAN+U can choose the wrong magnetic order, or give one to a crystal that really has none."], "caution": "The crystal's structure or ground state is in some doubt; see the notes after the results.", "structure": {"cell": {"a": 5.887, "b": 3.455, "c": 6.06, "beta": 110.35}, "sites": [["Na", "1a", 0, 0, 0], ["Na", "1f", 0, 0.5, 0.5], ["Y", "1e", 0.5, 0.5, 0], ["Pu", "1g", 0.5, 0, 0.5], ["O", "2m", 0.2853, 0, 0.7686], ["O", "2n", 0.2828, 0.5, 0.2493]], "relaxed_in": "r²SCAN+U (U = 1 eV on Pu)", "starting_structure": "a calculated one from the Alexandria database"}, "values": {"sites": {"Na1": {"Vzz_1e21_V_per_m2": 0.25, "asymmetry": 0.34, "Vzz_axis": "at 65° to its shortest bond (to O)", "isotope": "23Na", "quadrupole_coupling_size_MHz": 0.621, "highest_NQR_line_MHz": 0.316}, "Na2": {"Vzz_1e21_V_per_m2": 0.36, "asymmetry": 0.7, "Vzz_axis": "at 79° to its shortest bond (to O)", "isotope": "23Na", "quadrupole_coupling_size_MHz": 0.912, "highest_NQR_line_MHz": 0.492}, "Y": {"Vzz_1e21_V_per_m2": 6.2, "asymmetry": 0.17}, "Pu": {"Vzz_1e21_V_per_m2": null}, "O1": {"Vzz_1e21_V_per_m2": -0.6, "asymmetry": 0.36, "isotope": "17O", "quadrupole_coupling_size_MHz": 0.372, "highest_NQR_line_MHz": 0.109}, "O2": {"Vzz_1e21_V_per_m2": 0.7, "asymmetry": 0.11, "isotope": "17O", "quadrupole_coupling_size_MHz": 0.431, "highest_NQR_line_MHz": 0.129}}}, "ground_state": {"method": "r²SCAN+U", "program": "dft", "energy_above_hull_meV_per_atom": 20, "magnetic_order": "antiferromagnetic"}, "notes_on_the_results": {"notes": ["In 10²¹ V/m², Vzz comes out as +39.4 (asymmetry 0.41) at Pu. That isn't given as a value, since the f shell may be partly filled, and this calculation can't be relied on for which of its orbitals are filled.", "The remaining notes are on the crystal's structure and ground state.", "The ground state's moments on plutonium are the spins alone, without the orbital moments that spin–orbit coupling brings. The real moments on plutonium, and their order, may be quite different, or they may vanish.", "The electrons with a U may settle in several states, and this is the lowest that a search found in this cell."]}, "run_times": {"this_property": ["r²SCAN+U single point with electric field gradients (16 atoms, 168 k-points, spin-polarised): 14 s on 16 vCPUs (Intel Xeon)."]}}